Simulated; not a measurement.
{"formula": "K2CdGe2O6", "space_group": "C222_1", "property": "spin–orbit splittings at the band edges", "method": {"name": "r²SCAN with spin–orbit coupling", "program": "dft", "known_error": "In our tests on 11 semiconductors with no atom heavier than tellurium, r²SCAN's split-off energies were typically 5% under the measured ones (in Carrier and Wei, arXiv:cond-mat/0403409), while its gaps are usually too narrow, and its spin splittings have had only one test against measurement (Sakano et al., arXiv:1205.3005)."}, "notes": ["The bands, and so the gap, were made self-consistent with spin–orbit coupling, with no atom moved.", "The remaining notes are on the crystal's structure and ground state.", "The gap in r²SCAN is typically 20 to 30% too narrow, by our tests."], "structure": {"cell": {"a": 6.478, "b": 10.365, "c": 10.936}, "sites": [["K", "8c", 0.0993, 0.166, 0.0833], ["Cd", "4b", 0, 0.7874, 0.25], ["Ge", "8c", 0.1525, 0.4951, 0.137], ["O", "4a", 0.4955, 0, 0], ["O", "4b", 0, 0.4147, 0.25], ["O", "8c", 0.1423, 0.1068, 0.6038], ["O", "8c", 0.2263, 0.3537, 0.8136]], "relaxed_in": "r²SCAN", "starting_structure": "a guess, made by putting other elements into another crystal's structure, and relaxing or resizing it with learned potentials"}, "values": {"r²SCAN_gap_without_the_coupling_eV": 3.13, "r²SCAN_gap_with_the_coupling_eV": 3.13, "valence_top_at": "Γ", "conduction_bottom_at": "Γ", "valence_spin_splitting_meV": 0, "valence_spin_splitting_coefficient_α_eV_Å": "under 0.05", "conduction_spin_splitting_meV": 0, "conduction_spin_splitting_coefficient_α_eV_Å": "under 0.05"}, "ground_state": {"method": "r²SCAN", "program": "dft", "energy_above_hull_meV_per_atom": 2, "magnetic_order": "none"}, "notes_on_the_results": {"notes": ["Without the coupling, neither edge is a threefold level that lies clear of the other bands, so no split-off energy is given.", "Spins at the valence edge: the band's two branches lie within 1 meV of each other. Near Γ they have no splitting that is linear in k, or one with a coefficient under 0.05 eV Å. The fit gives about 0.020, which is too small to be resolved here.", "Spins at the conduction edge: the band's two branches lie within 1 meV of each other. Near Γ they have no splitting that is linear in k, or one with a coefficient under 0.05 eV Å."]}, "run_times": {"this_property": ["r²SCAN+SOC single point with band energies (22 atoms, 32 k-points, with a search for the band edges over many further k-points): 2.2 min on 16 vCPUs (Intel Xeon)."]}}